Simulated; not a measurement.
{"property": "capture of carriers at a defect's level", "host": "wurtzite GaN", "formula": "GaN", "space_group": "P6_3mc", "defect": "B on a site of Ga next to an interstitial Be", "symbol": "B_Ga–Be_i", "level": "(+2/+1)", "series": ["Capture at the levels of B_Ga–Be_i in wurtzite GaN", "Capture at the (+2/+1) level of B_Ga in wurtzite GaN, alone and with a neighbouring defect", "Capture at the (+2/+1) level of Be_i in wurtzite GaN, alone and with a neighbouring defect"], "method": "Every value is calculated by DFT, and not measured, in our plane-wave PAW DFT code. Each is under its method's name: the screened hybrid HSE06; DD-r²SCAN, which is r²SCAN with a share of 1/ε∞ = 0.184 of unscreened exact exchange; the middle-range hybrid HISS; or plain r²SCAN, whose gap is too narrow. The cell has 156 sites, on r²SCAN's lattice, with one mean-value k-point and smooth cutoffs centred on 480 eV (HSE06 and HISS) and 510 eV (DD-r²SCAN and r²SCAN). Each charge's start came from a search of many sites, shapes and spins in r²SCAN and HSE06, on an earlier build. HSE06 relaxed those starts. To find two states that a downhill path joins, one charge's structure is then given the other charge and relaxed. Each method relaxed both states at those spins, and followed each along the line through the minima, with closed shells kept unpolarised. Lower electronic states were searched for at both minima's structures, and not at the other points. The points take a looser SCF tolerance than the default, which moved a test's energy by under 0.2 meV. Where the carrier leaves its orbital on the defect, the difference of the two curves is extended as a straight line. Levels have Kumagai and Oba's correction (Phys. Rev. B 89, 195205), and count from that method's own band edges. The ions beyond the cell are added, as a second vibration that a point charge displaces, to the relaxation energies, Huang–Rhys factors, light, barriers and cross-sections. Cross-sections follow Alkauskas, Yan and Van de Walle (Phys. Rev. B 90, 075202), on each method's anharmonic curves. All take HSE06's electron–phonon coupling with the bands within 26 meV of the edge, uncorrected for the cell's charge, and a point charge's Sommerfeld factor at HSE06's harmonic mean mass. That analysis is by our own code. There is no spin–orbit coupling, dispersion term, vibrational entropy or narrowing of the gap by vibrations.", "lab_check": {"result": "This kind missed most of the marks that were set before it was compared with measurements. Only its levels passed. The figures are HSE06's, mostly for Si, Ge and GaN, and no gate oxide or silicon nitride was checked.", "levels": "Passed in HSE06 and DD-r²SCAN, and missed in the other two. 55 of 57 were found, and missed by 0.13 eV on average (10% of the gap), and by up to 0.67. DD-r²SCAN's missed by 0.13, HISS's by 0.18 and r²SCAN's by 0.28. Differences within a host missed by 0.14 eV, which is 90% of their mean size, though those over 0.2 eV had the right sign in 93% of pairs. The only three in oxides (Ga₂O₃ and ZnO) were all about 0.4 eV too shallow (34 to 71% of their depth). HSE06's gaps of GaN and AlN are 8% too narrow, and the other hybrids' 5 to 16% too wide. Oxides' gaps may be further off.", "relaxation_energies": "Missed. 20 were too large by 0.17 eV on average (53% of the measured mean), as an offset and not a factor, and the other hybrids' were larger still. In GaN about 0.07 eV of that comes from how the measured ones are defined. Changes within a host were good to 28%, and those over 0.1 eV had the right sign in 96% of pairs. Ten phonon energies were 37% too low, largely as they leave out the ions beyond the cell.", "light": "Missed. All 16 energies were too low, by 0.45 eV on average (17%; DD-r²SCAN's missed by 12% and HISS's by 11%) and by up to 1.3 in ZnO, though changes over 0.2 eV within a host all had the right sign. Ten widths in GaN were within 11% on average, but their order was unreliable.", "cross_sections": "Missed badly. 30 of 44 got a value. The 16 that release under three times their relaxation energy were off by a median factor of 10, and by up to 10⁵. The other 14 were off by a median factor of about 6,000, and by up to 10¹⁰ or more, nearly all too low, as were all 7 at attractive centres.", "barriers": "Missed. The cross-sections' own had a value for only 11, which missed by 0.02 eV on average, or as much as their size. Of the 16 classical barriers on the curves, 8 were under 0.1 eV, and the rest were 0.12 to 2.3 eV. So a high barrier or a small cross-section here doesn't show that the real capture is slow."}, "known_error": "A random sample, of 69 levels of 25 defects, was repeated in HSE06 in a cell about twice as large, at one k-point. In gaps over 2 eV the levels moved by 0.3% of the gap on average, the relaxation energies by 1.5% of their mean and the barriers by 5% of theirs. In narrower gaps those were 1.3%, 7% and 27%, the last mostly in a few cases. Cross-sections typically moved under twofold, but at worst by over 10⁵ (in Ge). By the later, fuller set of those repeats, about one in nine distances between the minima, and one in seven Huang–Rhys factors, moved by 10% or more. Searching 26 crossings in all coordinates changed their barriers by about 20% of their mean, and lowered 5 by over 0.1 eV. In a small cell, VASP's HSE06 repeated 172 sums of the two relaxation energies to 0.3% of their mean in the wider gaps, and to 0.5% in the narrower. In one more it ended in another electronic state, and was 55% higher. A barrier that rests on an extended curve is rough. Searching 61 defects again, with three times the random moves, found a lower state at 7 of their 183 stable charges (4%).", "definitions": "Q is the mass-weighted distance along the straight line from the higher charge's minimum (x = 0) to the lower's (x = 1). A charge's relaxation energy is its energy at the other's structure above its own minimum. Its phonon energy is from the cell's curvature along Q about that minimum, and its Huang–Rhys factor counts the phonons in its relaxation. A barrier on the curves is the least classical energy at which the two states meet, with the carrier at its band's edge. Tunnelling or a crossing off the line can make a real activation energy far lower, and a repulsive centre's field adds to it. Marcus's is (released − λ)²/4λ, for the mean relaxation energy λ, where the two are within twofold. A capture is inverted if it releases more than the final charge's relaxation energy. Light's energies are vertical ones, between the level and that band's edge. They're given where they lie in the gap and both charges keep the carrier on the defect, and don't show that it glows. A width is at half height, for a Gaussian. It takes one vibration along the line for all those in the cell, and so is narrower than they would give wherever soft and stiff ones both take part. A cross-section is for direct capture by many phonons alone, into one final structure, and is the coefficient over √(3kT/m), with the density-of-states mass. It leaves out capture through excited or hydrogen-like states, other vibrations, Auger capture and light, so a real one can be far larger. The carrier is taken to be in its band, though many oxides trap holes by themselves. A host's atom between the sites, with an empty site beside it, has sometimes just swung aside by about 1 Å, with its bonds whole. A small v is a vacancy.", "notes_with_values_in_HSE06_unless_they_name_another_method": ["Some of these results are doubtful; see the notes after them."], "band_gap_eV": {"HSE06": 3.21, "DD-r²SCAN": 3.69, "HISS": 4.06, "r²SCAN": 2.36}, "level_above_valence_band_eV": {"HSE06": 3.14, "DD-r²SCAN": 3.3, "HISS": 3.59, "r²SCAN": 2.49}, "distance_between_the_minima_u½Å": {"HSE06": 1.83, "DD-r²SCAN": 1.89, "HISS": 1.94, "r²SCAN": 1.81}, "longest_move_of_an_atom_Å": {"HSE06": 0.28, "DD-r²SCAN": 0.29, "HISS": 0.28, "r²SCAN": 0.28}, "part_of_each_relaxation_energy_from_ions_beyond_the_cell_eV": 0.14, "states": [{"charge": 2, "net_spin_μB": 0, "structure_in_HSE06": "One Be lies between the sites, with 4 N at 1.64 to 1.86 Å, 1 B at 1.89 Å and 3 Ga at 2.30 to 2.46 Å. One B lies 0.68 Å from a 4-fold site of Ga, with 3 N at 1.46 to 1.55 Å and 1 Be at 1.89 Å. Those two atoms are 1.89 Å apart.", "relaxation_energy_eV": {"HSE06": 1.27, "DD-r²SCAN": 1.38, "HISS": 1.47, "r²SCAN": 1.2}, "phonon_energy_meV": {"HSE06": 55, "DD-r²SCAN": 57, "HISS": 58, "r²SCAN": 55}, "Huang_Rhys_factor": {"HSE06": 22.0, "DD-r²SCAN": 23.0, "HISS": 25.0, "r²SCAN": 21.0}}, {"charge": 1, "net_spin_μB": 1, "structure_in_HSE06": "One Be lies between the sites, with 4 N at 1.62 to 2.06 Å, 1 B at 1.89 Å and 3 Ga at 2.38 to 2.54 Å. One B lies 0.93 Å from a 4-fold site of Ga, with 3 N at 1.51 to 1.65 Å and 1 Be at 1.89 Å. Those two atoms are 1.89 Å apart.", "relaxation_is_a_rough_one_from_an_extended_curve_in": "HSE06, DD-r²SCAN, HISS and r²SCAN", "relaxation_energy_eV": {"HSE06": 0.85, "DD-r²SCAN": 1.04, "HISS": 1.17, "r²SCAN": 0.96}, "phonon_energy_meV": {"HSE06": 47, "DD-r²SCAN": 49, "HISS": 50, "r²SCAN": 44}, "Huang_Rhys_factor": {"HSE06": 17.0, "DD-r²SCAN": 20.0, "HISS": 22.0, "r²SCAN": 20.0}}], "electron_capture": {"reaction": "B_Ga–Be_i(+2) + e⁻ → B_Ga–Be_i(+1)", "centre": "attractive", "energy_released_eV": {"HSE06": 0.08, "DD-r²SCAN": 0.39, "HISS": 0.47, "r²SCAN": -0.12}, "barrier_rests_on_an_extended_curve_in": "HSE06, DD-r²SCAN, HISS and r²SCAN", "Marcus's_barrier_eV": {"HSE06": 0.23, "DD-r²SCAN": 0.14, "HISS": 0.14, "r²SCAN": 0.34}, "absorbed_light_that_frees_the_carrier_eV": {"HSE06": 1.35, "DD-r²SCAN": 1.77, "HISS": 1.94, "r²SCAN": 1.08}, "doubts_on_the_cross_section": "An attractive centre often captures much faster through its hydrogen-like states.", "direct_multiphonon_cross_section_at_300_K_cm²": {"HSE06": 2e-15, "DD-r²SCAN": 8.1e-14, "HISS": 8.1e-14, "r²SCAN": 1.4e-17}, "its_range_among_the_hybrids_in_decades": 1.6, "in_HSE06": {"coupling_eV_per_u½Å": 0.32, "coupling_taken_at": "B_Ga–Be_i(+1)", "Sommerfeld_factor_at_300_K": 15.0, "coefficient_at_300_K_cm³_per_s": 5.2e-08, "cross_section_cm²": {"150 K": 1e-16, "450 K": 8.9e-15}, "its_activation_energy_near_300_K_eV": 0.11}}, "hole_capture": {"reaction": "B_Ga–Be_i(+1) + h⁺ → B_Ga–Be_i(+2)", "centre": "repulsive", "energy_released_eV": {"HSE06": 3.14, "DD-r²SCAN": 3.3, "HISS": 3.59, "r²SCAN": 2.49}, "Marcus's_barrier_eV": {"HSE06": 1.01, "DD-r²SCAN": 0.91, "HISS": 0.98, "r²SCAN": 0.46}, "emitted_light_eV": {"HSE06": 1.86, "DD-r²SCAN": 1.92, "HISS": 2.12, "r²SCAN": 1.29}, "its_width_at_0_K_eV": {"HSE06": 0.64, "DD-r²SCAN": 0.65, "HISS": 0.68, "r²SCAN": 0.62}, "direct_multiphonon_cross_section_at_300_K_cm²": {"HSE06": "under 1e-24", "DD-r²SCAN": "under 1e-24", "HISS": "under 1e-24", "r²SCAN": 2.9e-22}, "in_HSE06": {"coupling_eV_per_u½Å": 0.013, "coupling_taken_at": "B_Ga–Be_i(+1)", "Sommerfeld_factor_at_300_K": 0.0056}}, "agreement_between_methods": {"the_level_lies": {"in the gap's upper half": "HSE06, DD-r²SCAN and HISS", "outside the gap": "r²SCAN"}, "the_lower_barrier_on_the_curves_is": {"the electron's": "HSE06, DD-r²SCAN, HISS and r²SCAN"}, "the_electron's_capture_is": {"not inverted": "HSE06, DD-r²SCAN, HISS and r²SCAN"}, "the_hole's_capture_is": {"inverted": "HSE06, DD-r²SCAN, HISS and r²SCAN"}, "range_of_λ_among_the_hybrids_as_percent_of_its_mean": 22}, "atoms_in_HSE06": {"orbital_that_takes_the_carrier": "By Löwdin's projections at x = 0.5 and one k-point, which can make like atoms differ, it has 36% on B1 (mostly p) and 5% on Ga4 (mostly s), and 12% on the half of the atoms that is furthest from the defect.", "bonds_and_near_distances_that_change_most_Å_from_+2_to_+1": ["N5–Be1 1.787 → 2.058", "Ga2–N3 2.235 → 2.108", "Ga3–N2 2.227 → 2.106", "N3–B1 1.548 → 1.647", "N2–B1 1.547 → 1.644", "Ga3–Be1 2.458 → 2.542"], "columns": "atom | place at x = 0, in Å from the defect's middle | move to x = 1, in Å | moments at x = 0 and 1, in μB | Bader charges likewise", "nearest_atoms": ["B1 | -0.36 0.21 0.84 | -0.24 0.14 0.05 | 0.00 0.36 | 2.19 1.57", "Be1 | 0.36 -0.21 -0.84 | 0.01 0.00 0.21 | 0.00 0.02 | 1.71 1.71", "N1 | -0.02 0.02 2.25 | -0.01 0.00 0.01 | 0.00 0.04 | -1.92 -1.87", "N2 | 0.07 1.43 -0.02 | 0.03 0.05 -0.07 | 0.00 0.07 | -2.00 -1.97", "N3 | -1.20 -0.77 -0.01 | -0.03 -0.05 -0.07 | 0.00 0.07 | -2.00 -1.97", "N4 | 1.72 -0.99 -0.35 | 0.02 -0.01 0.02 | 0.00 0.00 | -1.87 -1.89", "N5 | 0.17 -0.10 -2.62 | 0.00 0.00 -0.06 | 0.00 0.01 | -1.87 -1.80", "Ga1 | 1.92 -1.11 -2.28 | -0.05 0.03 0.01 | 0.00 0.00 | 1.67 1.68", "Ga2 | -1.52 -0.98 -2.21 | 0.03 0.01 0.04 | 0.00 0.01 | 1.67 1.67", "Ga3 | 0.09 1.81 -2.21 | 0.01 -0.03 0.04 | 0.00 0.01 | 1.67 1.67", "Ga4 | 1.67 -0.96 2.96 | -0.03 0.01 -0.03 | 0.00 0.03 | 1.70 1.68"]}, "curves_in_HSE06": {"columns": "x | Q in u½Å | the cell's energy in eV above its own minimum, of B_Ga–Be_i(+2) | of B_Ga–Be_i(+1). Brackets mark a point that the curve leaves out, as one charge's electrons are changing their state there or before it, and a dash one that wasn't obtained.", "points": ["-1.36 | -2.50 | 2.630 | (2.808)", "-1.02 | -1.88 | 1.417 | (1.600)", "-0.68 | -1.26 | 0.611 | (0.797)", "-0.34 | -0.63 | 0.148 | (0.335)", "0.00 | 0.00 | 0.000 | (0.179)", "0.25 | 0.46 | 0.076 | (0.216)", "0.50 | 0.92 | 0.297 | 0.173", "0.75 | 1.38 | 0.652 | 0.051", "1.00 | 1.83 | 1.130 | 0.000", "1.43 | 2.61 | 2.183 | 0.174", "1.78 | 3.27 | 3.251 | 0.610", "2.17 | 3.98 | 4.576 | 1.399", "2.59 | 4.75 | 6.149 | 2.595"]}, "host_crystal": {"primitive_cell_Å": ["3.1839 0.0000 0.0000", "-1.5920 2.7574 0.0000", "0.0000 0.0000 5.1846"], "supercell_matrix": [[3, -1, 1], [-2, -3, 2], [1, -2, -2]], "nearest_image_Å": 12.6, "means_over_directions_in_r²SCAN": {"optical_permittivity": 5.43, "static_permittivity": 9.95, "mean_longitudinal_optical_phonon_meV": 91}, "masses_of_one_band_and_valley_in_HSE06": {"electron": {"density_of_states": 0.2, "harmonic_mean": 0.2}, "hole": {"density_of_states": 1.4, "harmonic_mean": 0.51}}}, "notes_on_the_results": {"notes_with_values_in_HSE06_unless_they_name_another_method": ["B_Ga–Be_i(+1) is never the lowest charge (a negative U), by at least 0.25 eV: +2 and 0 are equal at 2.88 eV from the valence band's edge.", "In r²SCAN the level lies outside the gap, so one of the two charges would give up its carrier to a band."]}, "run_times": ["HSE06 relaxation and search for lower electronic states in our DFT code, 3 runs (157 atoms): 19 to 27 s each on one H100.", "HSE06 in our DFT code: both charges' relaxations, the points of both curves, and the searches for lower electronic states (157 atoms): 165 s on one H100.", "HSE06 relaxation of the perfect supercell, and band edges in the primitive cell, in our DFT code (156 atoms): 19 s on one H200.", "HSE06 electron–phonon couplings with the band edges in our DFT code (157 atoms): 90 s on one H100.", "DD-r²SCAN in our DFT code: both charges' relaxations, the points of both curves, and the searches for lower electronic states (157 atoms): 194 s on one H100.", "DD-r²SCAN relaxation of the perfect supercell, and band edges in the primitive cell, in our DFT code (156 atoms): 17 s on one H200.", "HISS in our DFT code: both charges' relaxations, the points of both curves, and the searches for lower electronic states (157 atoms): 210 s on one H100.", "HISS relaxation of the perfect supercell, and band edges in the primitive cell, in our DFT code (156 atoms): 28 s on one H200.", "r²SCAN in our DFT code: both charges' relaxations, the points of both curves, and the searches for lower electronic states (157 atoms): 866 s on 32 vCPUs (AMD EPYC 9755).", "r²SCAN relaxation of the perfect supercell, and band edges in the primitive cell, in our DFT code (156 atoms): 12 s on one H200."]}